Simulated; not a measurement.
{"series": "Binding of L, with a charge of −2, to give Sr(II) with 1 × L, at a net charge of 0", "what_changes": "the ligand L", "about": "These values are gathered from the members' own records, and the series may have further members that aren't given here. A pair of members is compared in the methods that have both. The methods disagree on it if two put it in opposite orders, each by more than any stated margin, and it's otherwise too close to tell if one is within that margin. Signs are counted likewise. A percentage is null where the mean size is within the margin. Agreement between methods doesn't show that they're right.", "quantities": [{"quantity": "log₁₀ K of binding, with 12 outer waters", "methods_and_checks": ["Single points in def2-TZVPD and SMD water, with any CCSD(T) in a local approximation (DLPNO) and near its basis limit, on B3LYP-D4's structures and vibrations of the lowest forms that a learned potential proposed, at 25 °C. Any CCSD(T) has ωB97M-V's outer waters. All methods share their arrangements, which scatter by about 6 kJ/mol a solute, so small differences between members may be chance. Against 553 binding constants that were measured, or follow from measured constants, ωB97M-V's values with 12 outer waters were 2.5 powers of ten off on average (50% of their mean size), with a mean error of +1.8. The other methods' average misses were: PBE0-D3(BJ) 3.3, r²SCAN-D4 2.9, CCSD(T) 2.5 (on 131). Between like-charged cases that differ only in the ion or the ligand, the 2741 changes were off by 67% of their measured mean size, and 92% of the 1754 of a power of ten or more had the right sign. Within one oxidation state, the 2708 changes were off by 67% of their measured mean size, and 92% of the 1736 of a power of ten or more had the right sign. The check of ωB97M-V, whose marks were 2 powers of ten, 50% and 85%, was missed."], "members": [{"member": "1-hydroxyethane-1,1-diphosphonate, as C₂H₆O₇P₂²⁻", "note": "[Sr(H₂O)₉]²⁺ + C₂H₆O₇P₂²⁻ ⇌ [Sr(C₂H₆O₇P₂)(H₂O)₅] + 4 H₂O.", "ωB97M-V": 1.9, "PBE0-D3(BJ)": 5.7, "r²SCAN-D4": 2.2}, {"member": "L-tartrate, as C₄H₄O₆²⁻", "note": "[Sr(H₂O)₉]²⁺ + C₄H₄O₆²⁻ ⇌ [Sr(C₄H₄O₆)(H₂O)₆] + 3 H₂O.", "ωB97M-V": 0.5, "PBE0-D3(BJ)": 4.0, "r²SCAN-D4": 2.2}, {"member": "catecholate, as C₆H₄O₂²⁻", "note": "[Sr(H₂O)₉]²⁺ + C₆H₄O₂²⁻ ⇌ [Sr(C₆H₄O₂)(H₂O)₆] + 3 H₂O.", "ωB97M-V": 7.6, "PBE0-D3(BJ)": 9.6, "r²SCAN-D4": 7.7}, {"member": "malonate, as C₃H₂O₄²⁻", "note": "[Sr(H₂O)₉]²⁺ + C₃H₂O₄²⁻ ⇌ [Sr(C₃H₂O₄)(H₂O)₇] + 2 H₂O.", "ωB97M-V": 2.5, "PBE0-D3(BJ)": 5.4, "r²SCAN-D4": 3.4}, {"member": "oxalate, as C₂O₄²⁻", "note": "[Sr(H₂O)₉]²⁺ + C₂O₄²⁻ ⇌ [Sr(C₂O₄)(H₂O)₆] + 3 H₂O.", "ωB97M-V": 2.4, "PBE0-D3(BJ)": 5.2, "r²SCAN-D4": 3.5}, {"member": "phosphate, as HPO₄²⁻", "note": "[Sr(H₂O)₉]²⁺ + HPO₄²⁻ ⇌ [Sr(HPO₄)(H₂O)₇] + 2 H₂O.", "ωB97M-V": -1.2, "PBE0-D3(BJ)": 1.6, "r²SCAN-D4": -0.4}, {"member": "sulfate, as SO₄²⁻", "note": "[Sr(H₂O)₉]²⁺ + SO₄²⁻ ⇌ [Sr(SO₄)(H₂O)₇] + 2 H₂O.", "ωB97M-V": 0.6, "PBE0-D3(BJ)": 2.2, "r²SCAN-D4": 1.4}], "agreement": {"margin": 0.5, "all methods": {"on_each_member's_sign": {"agree": 5, "disagree": 1, "too_close_to_tell": 1}, "on_each_pair's_order": {"agree": 16, "disagree": 0, "too_close_to_tell": 5}}, "PBE0-D3(BJ) against ωB97M-V": {"on_each_member's_sign": {"agree": 5, "disagree": 1, "too_close_to_tell": 1}, "on_each_pair's_order": {"agree": 17, "disagree": 0, "too_close_to_tell": 4}, "mean_difference": 2.77, "mean_absolute_difference_as_percent_of_the_mean_size": 116.2, "mean_absolute_difference_in_changes_between_members_as_percent_of_their_mean_size": 30.1}, "r²SCAN-D4 against ωB97M-V": {"on_each_member's_sign": {"agree": 5, "disagree": 0, "too_close_to_tell": 2}, "on_each_pair's_order": {"agree": 17, "disagree": 0, "too_close_to_tell": 4}, "mean_difference": 0.814, "mean_absolute_difference_as_percent_of_the_mean_size": 34.1, "mean_absolute_difference_in_changes_between_members_as_percent_of_their_mean_size": 20.2}}}, {"quantity": "log₁₀ K of binding, with no outer waters", "methods_and_checks": ["Single points in def2-TZVPD and SMD water, with any CCSD(T) in a local approximation (DLPNO) and near its basis limit, on B3LYP-D4's structures and vibrations of the lowest forms that a learned potential proposed, at 25 °C. Each species' form was chosen by ωB97M-V, allowing for outer waters, and so needn't be its lowest without them, or in another method. Against 553 binding constants that were measured, or follow from measured constants, ωB97M-V's values with no outer waters were 9.3 powers of ten off on average (185% of their mean size), with a mean error of +9.3. The other methods' average misses were: PBE0-D3(BJ) 10.0, r²SCAN-D4 10.1, LC-ωPBE-D3(BJ) 10.4, CCSD(T) 9.1 (on 188). Between like-charged cases that differ only in the ion or the ligand, the 2741 changes were off by 121% of their measured mean size, and 93% of the 1754 of a power of ten or more had the right sign. Within one oxidation state, the 2708 changes were off by 120% of their measured mean size, and 93% of the 1736 of a power of ten or more had the right sign. The check of ωB97M-V, whose marks were 2 powers of ten, 50% and 85%, was missed."], "members": [{"member": "1-hydroxyethane-1,1-diphosphonate, as C₂H₆O₇P₂²⁻", "note": "[Sr(H₂O)₉]²⁺ + C₂H₆O₇P₂²⁻ ⇌ [Sr(C₂H₆O₇P₂)(H₂O)₅] + 4 H₂O.", "ωB97M-V": 11.1, "PBE0-D3(BJ)": 12.2, "r²SCAN-D4": 10.3, "LC-ωPBE-D3(BJ)": 13.2}, {"member": "L-tartrate, as C₄H₄O₆²⁻", "note": "[Sr(H₂O)₉]²⁺ + C₄H₄O₆²⁻ ⇌ [Sr(C₄H₄O₆)(H₂O)₆] + 3 H₂O.", "ωB97M-V": 5.2, "PBE0-D3(BJ)": 5.5, "r²SCAN-D4": 5.2, "LC-ωPBE-D3(BJ)": 5.4}, {"member": "catecholate, as C₆H₄O₂²⁻", "note": "[Sr(H₂O)₉]²⁺ + C₆H₄O₂²⁻ ⇌ [Sr(C₆H₄O₂)(H₂O)₆] + 3 H₂O.", "ωB97M-V": 12.8, "PBE0-D3(BJ)": 14.3, "r²SCAN-D4": 13.1, "LC-ωPBE-D3(BJ)": 14.2}, {"member": "malonate, as C₃H₂O₄²⁻", "note": "[Sr(H₂O)₉]²⁺ + C₃H₂O₄²⁻ ⇌ [Sr(C₃H₂O₄)(H₂O)₇] + 2 H₂O.", "ωB97M-V": 6.3, "PBE0-D3(BJ)": 7.5, "r²SCAN-D4": 7.2, "LC-ωPBE-D3(BJ)": 6.6}, {"member": "oxalate, as C₂O₄²⁻", "note": "[Sr(H₂O)₉]²⁺ + C₂O₄²⁻ ⇌ [Sr(C₂O₄)(H₂O)₆] + 3 H₂O.", "ωB97M-V": 7.8, "PBE0-D3(BJ)": 7.9, "r²SCAN-D4": 7.1, "LC-ωPBE-D3(BJ)": 8.5}, {"member": "phosphate, as HPO₄²⁻", "note": "[Sr(H₂O)₉]²⁺ + HPO₄²⁻ ⇌ [Sr(HPO₄)(H₂O)₇] + 2 H₂O.", "ωB97M-V": 7.7, "PBE0-D3(BJ)": 9.4, "r²SCAN-D4": 9.1, "LC-ωPBE-D3(BJ)": 8.7}, {"member": "sulfate, as SO₄²⁻", "note": "[Sr(H₂O)₉]²⁺ + SO₄²⁻ ⇌ [Sr(SO₄)(H₂O)₇] + 2 H₂O.", "ωB97M-V": 6.3, "PBE0-D3(BJ)": 8.0, "r²SCAN-D4": 7.3, "LC-ωPBE-D3(BJ)": 7.2}], "agreement": {"margin": 0.5, "all methods": {"on_each_member's_sign": {"agree": 7, "disagree": 0}, "on_each_pair's_order": {"agree": 17, "disagree": 0, "too_close_to_tell": 4}}, "PBE0-D3(BJ) against ωB97M-V": {"on_each_member's_sign": {"agree": 7, "disagree": 0}, "on_each_pair's_order": {"agree": 17, "disagree": 0, "too_close_to_tell": 4}, "mean_difference": 1.09, "mean_absolute_difference_as_percent_of_the_mean_size": 13.3, "mean_absolute_difference_in_changes_between_members_as_percent_of_their_mean_size": 23.6}, "r²SCAN-D4 against ωB97M-V": {"on_each_member's_sign": {"agree": 7, "disagree": 0}, "on_each_pair's_order": {"agree": 17, "disagree": 0, "too_close_to_tell": 4}, "mean_difference": 0.3, "mean_absolute_difference_as_percent_of_the_mean_size": 8.9, "mean_absolute_difference_in_changes_between_members_as_percent_of_their_mean_size": 32.2}, "LC-ωPBE-D3(BJ) against ωB97M-V": {"on_each_member's_sign": {"agree": 7, "disagree": 0}, "on_each_pair's_order": {"agree": 19, "disagree": 0, "too_close_to_tell": 2}, "mean_difference": 0.943, "mean_absolute_difference_as_percent_of_the_mean_size": 11.5, "mean_absolute_difference_in_changes_between_members_as_percent_of_their_mean_size": 24.2}}}, {"quantity": "the product's shortest bond from the centre to that ligand, in Å", "methods_and_checks": ["B3LYP-D4 in C-PCM water, with no outer waters. Each species' form was chosen by ωB97M-V, allowing for outer waters, and so needn't be its lowest without them, or in another method."], "members": [{"member": "1-hydroxyethane-1,1-diphosphonate, as C₂H₆O₇P₂²⁻", "note": "In [Sr(C₂H₆O₇P₂)(H₂O)₅].", "B3LYP-D4": 2.558}, {"member": "L-tartrate, as C₄H₄O₆²⁻", "note": "In [Sr(C₄H₄O₆)(H₂O)₆].", "B3LYP-D4": 2.59}, {"member": "catecholate, as C₆H₄O₂²⁻", "note": "In [Sr(C₆H₄O₂)(H₂O)₆].", "B3LYP-D4": 2.494}, {"member": "malonate, as C₃H₂O₄²⁻", "note": "In [Sr(C₃H₂O₄)(H₂O)₇].", "B3LYP-D4": 2.547}, {"member": "oxalate, as C₂O₄²⁻", "note": "In [Sr(C₂O₄)(H₂O)₆].", "B3LYP-D4": 2.533}, {"member": "phosphate, as HPO₄²⁻", "note": "In [Sr(HPO₄)(H₂O)₇].", "B3LYP-D4": 2.575}, {"member": "sulfate, as SO₄²⁻", "note": "In [Sr(SO₄)(H₂O)₇].", "B3LYP-D4": 2.629}]}]}